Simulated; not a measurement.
{"step": "Ni(EtCp)* → Ni* + (EtCp)*", "abbreviations": {"EtCp": "ethylcyclopentadienyl, C7H9"}, "face": "Ni₂Al₃(10-11)", "about": "Part of a network of reactions for the thermal atomic layer deposition of Ni2Al3 on itself. The slab was cut from the crystal at rev-vdW-DF2's lattice (a = 4.023, c = 4.895 Å), and is 8.5 Å thick, with its lowest 56% of atoms held and Al outermost. In rev-vdW-DF2 it had the lowest surface energy of 27 endings of 9 low-index faces that aren't polar, each in its smallest cell, at chemical potentials midway between those of the film's equilibria with its two neighbouring solids. In rev-vdW-DF2's tests of this slab with Cl, CO and an adatom, a finer k-mesh than the energies' moved an energy of adsorption by up to 0.01 eV (0.9%), a wider cell (where the site was the same) by 0.01 eV (0.9%), and more held layers by 0.04 eV (2.9%), where the percentages are of those energies' mean size.", "method": "Plane-wave PAW DFT in our DFT code. rev-vdW-DF2 made the structures and vibrations, from starts that learned potentials proposed, and r²SCAN+rVV10, optB88-vdW and RPBE are single points on those structures. optB88-vdW is close kin to rev-vdW-DF2, so their agreement shows little, and RPBE has no dispersion, so it binds large fragments too weakly. A star marks what is adsorbed. Each fragment is alone in its cell on a clean face, where a film that grows is crowded and rough. Energies are electronic, with no zero-point energy unless they say so. The slab is Al60Ni30, with its lowest 50 atoms held, in a cell of 1.21 nm² by 27.5 Å, with a dipole correction. Its k-mesh is 2×2 shifted for structures and 3×3 for energies, which are extrapolated from a Gaussian smearing of 0.2 eV. Each energy had a search for lower electronic states. rev-vdW-DF2's also tested for a magnet, and the other methods have spin only where it found one. Wavenumbers are with the slab held still, so by the reduced mass the stretch of a bond to one of its atoms is too low, by up to about half where that atom is much the lighter. Reactants and products are each at their lowest found, and apart, from runs that aren't among those timed here. Atoms count as bonded within 1.22 times the sum of their covalent radii plus 0.1 Å, and hollows of different stacking aren't told apart.", "search": "The learned potential PET-MAD began 32 scans, and refined the lowest, which it also tried at 24 other places. Another learned potential climbed from 32 copies of the lowest tops. DFT tried 1 of the lowest paths, and a lower one may exist. Moves between sites and conformers are taken to be faster than the step. One calculator jumped between all these structures, which is the likely cause of any warning on its trajectory's energy.", "known_errors": ["Against 15 barriers of small molecules on Ru, Rh, Ir and NiAl, derived from measurements (three are those of functionals that match molecular beams, one of them RPBE), the mean absolute error was 0.41 eV (46% of the mean size) in rev-vdW-DF2, 0.50 (55%) in r²SCAN+rVV10, 0.35 (39%) in optB88-vdW and 0.16 (18%) in RPBE. On average rev-vdW-DF2 put the 7 from the gas 0.56 eV (77%) too low, the 5 splittings on the surface 0.29 eV (31%) too low and the 3 recombinations 0.28 eV (22%) too high. In rev-vdW-DF2, 29 differences between them of over 0.2 eV (0.87 on average) were 58% off, and 86% had the right sign. So rev-vdW-DF2 missed our pass mark (0.2 eV and 25%, with differences under 50% off and 85% right in sign). RPBE met it. Trends between faces are barely tested. No measured case had a halogen, a precursor or a large ligand, or was on Mo or a silicide.", "In all 26 whole reactions that were checked against tabulated enthalpies (of metal halides, carbonyls and RuO₄), all four methods put the way from the gaseous precursor to the film too far uphill, by a mean 1.6 to 1.9 eV a molecule (47% to 57% of the mean size). Their spread doesn't show this error, and how it's shared among the steps is unknown.", "A random 162 steps were searched again on PET-MAD alone, about three times as hard and from another seed. In rev-vdW-DF2 its top was over 0.1 eV lower (about 14% of a typical barrier) in 24, and that much higher in 11. Only 10 of the lower ones were converged saddles that lead to the products, and those were at most 0.5 eV lower.", "As a test of the program alone, VASP made r²SCAN+rVV10 single points on the same structures for 1099 steps of smaller fragments without spin. Its barriers differed from our DFT code's by a mean 0.004 eV (0.6% of their mean size), and by at most 0.03."], "outcome": "The top is a saddle that was converged on DFT's forces, with a negative curvature along its mode. DFT relaxations from its two sides gave the structures before and after it. Those could stop at 0.05 eV/Å, so either may be a shelf and no true minimum. It's the highest point of a path of several stages, not all of which DFT followed.", "top_above_the_reactants_eV": {"r²SCAN+rVV10": 2.17, "optB88-vdW": 1.72, "RPBE": 2.0}, "reaction_energy_eV": {"rev-vdW-DF2": 0.73, "r²SCAN+rVV10": 1.13, "optB88-vdW": 0.6, "RPBE": 0.89, "range": "0.53 eV, 63% of their mean size (0.53 eV without RPBE)", "signs": "agree"}, "rates": {"about": "By transition-state theory, at kT/h over the highest in free energy of the top and the two sides, with no tunnelling, diffusion or count of equivalent paths. Where two fragments meet, a constant is per site, and is to be multiplied by both coverages. The adsorbate's atoms vibrate harmonically on a rigid slab, with imaginary modes and those under 50 cm⁻¹ raised to that, which understates the entropy of what is loosely bound.", "°C": [200, 300, 400], "forward": {"rev-vdW-DF2_zero_point_change_to_the_top_eV": -0.1, "rev-vdW-DF2_prefactor_over_the_top_at_300_°C_per_s": "1.1e+12", "log10_rate_constant_per_s": {"rev-vdW-DF2": [-5.8, -2.6, -0.4], "r²SCAN+rVV10": [-10.1, -6.2, -3.4], "optB88-vdW": [-5.2, -2.2, 0.0], "RPBE": [-8.2, -4.7, -2.2], "range": [4.9, 4.0, 3.4], "range_without_RPBE": [4.9, 4.0, 3.4]}}, "backward": {"rev-vdW-DF2_zero_point_change_to_the_top_eV": -0.03, "rev-vdW-DF2_prefactor_over_the_top_at_300_°C_per_s": "7.3e+12", "log10_rate_constant_per_s": {"rev-vdW-DF2": [2.0, 3.9, 5.3], "r²SCAN+rVV10": [2.0, 3.9, 5.3], "optB88-vdW": [1.2, 3.3, 4.7], "RPBE": [1.2, 3.3, 4.8], "range": [0.8, 0.6, 0.6], "range_without_RPBE": [0.8, 0.6, 0.6]}}}, "in_rev-vdW-DF2": {"apart": {"Ni(EtCp)*": "Ni to 4 Al", "Ni*": "Ni to 4 Al", "(EtCp)*": "C to 1 Al (×3)"}, "along_the_path": {"before": {"eV_against_the_top_on_the_structures_mesh": -1.26, "parting_Ni1–C10_Å": 2.05, "bonded": "Ni to 4 Al; C to 1 Al (×3)"}, "top": {"eV_against_the_top_on_the_structures_mesh": 0.0, "parting_Ni1–C10_Å": 2.72, "bonded": "Ni to 4 Al; C to 1 Al (×3)"}, "after": {"eV_against_the_top_on_the_structures_mesh": -1.49, "parting_Ni1–C10_Å": 4.1, "bonded": "Ni to 8 Al and 1 Ni; C to 1 Al (×3)"}}, "at_the_top": {"bonds_to_the_slab_Å": {"Ni1–Al(s)": [2.25, 2.28, 2.33, 2.45], "C12–Al(s)": [2.11], "C14–Al(s)": [2.09], "C16–Al(s)": [2.12]}, "own_bonds_Å": {"C2–C6": 1.53, "C6–C9": 1.5, "C9–C10": 1.38, "C10–C12": 1.48, "C12–C14": 1.53, "C9–C16": 1.48, "C14–C16": 1.53}, "bader_charge_e": -3.13, "bader_charges_e": {"Ni1": -1.51, "C2": 0.02, "C6": 0.04, "C9": -0.04, "C10": -0.09, "C12": -0.5, "C14": -0.54, "C16": -0.52}, "work_function_eV": {"clean": 3.87, "with_it": 3.83}, "largest_move_of_a_slab_atom_Å": 1.08, "wavenumbers_cm-1": "74i 60 73 98 138 147 180 210 222 226 258 293 362 427 527 561 603 644 726 754 777 816 865 882 920 941 971 1010 1042 1055 1106 1169 1203 1233 1240 1264 1338 1359 1398 1440 1450 1488 2849 2900 2930 2930 2949 2960 2991 3008 3095", "structure_Å": "Ni1 0.00 0.00 0.31; C2 1.01 -1.91 3.76; H3 0.32 -2.00 2.90; H4 1.20 -2.91 4.15; H5 0.48 -1.34 4.54; C6 2.31 -1.22 3.35; H7 2.99 -1.15 4.21; H8 2.85 -1.87 2.62; C9 2.16 0.15 2.77; C10 1.00 0.89 2.68; H11 0.02 0.54 3.01; C12 1.27 2.27 2.23; H13 0.78 3.07 2.81; C14 2.78 2.37 2.08; H15 3.25 3.11 2.74; C16 3.31 0.94 2.31; H17 4.22 0.87 2.94; Al(s) -2.07 1.24 -0.10; Al(s) 1.88 -1.11 -0.38; Al(s) 0.42 2.29 0.30; Al(s) -1.79 -1.35 0.11; Al(s) 3.16 2.99 0.12; Al(s) 3.92 0.29 0.39"}}, "notes_on_the_results": {"doubts": ["The top moves an atom of the slab by 1.08 Å, so it doesn't simply lie on the face as that was cut.", "The minimum just after the top lies 0.49 eV below the products apart, so the way back from there is that much higher."]}, "run_times": ["a search for a fragment's poses with the learned potential PET-MAD (107 atoms): 703 s on 16 vCPUs (Intel Xeon).", "a search for a step's saddles with the learned potential PET-MAD (107 atoms): 2,202 s on 16 vCPUs (Intel Xeon).", "rev-vdW-DF2 search for a saddle and its ends in our DFT code, with the learned potential PET-MAD choosing the steps (107 atoms): 490 s on 16 vCPUs (AMD EPYC).", "rev-vdW-DF2 relaxation of a slab in our DFT code (90 atoms): 31 s on 16 vCPUs (AMD EPYC).", "rev-vdW-DF2 single point on a slab in our DFT code, with a search for lower electronic states, 3 runs (90 to 107 atoms): 22 to 587 s each on 16 vCPUs (AMD EPYC, Intel Xeon).", "r²SCAN+rVV10 single point on a slab in our DFT code, with a search for lower electronic states, 2 runs (90 to 107 atoms): 209 to 211 s each on 16 vCPUs (AMD EPYC, Intel Xeon).", "optB88-vdW single point on a slab in our DFT code, with a search for lower electronic states, 2 runs (90 to 107 atoms): 47 to 123 s each on 16 vCPUs (AMD EPYC, Intel Xeon).", "RPBE single point on a slab in our DFT code, with a search for lower electronic states, 2 runs (90 to 107 atoms): 81 to 205 s each on 16 vCPUs (Intel Xeon).", "searches for saddles and their ends with a learned potential, and not DFT (107 atoms): 9 s on one shared H100.", "rev-vdW-DF2 force constants of an adsorbate by finite differences in our DFT code, 3 runs (107 atoms): 611 to 1,141 s each on 16 vCPUs (AMD EPYC, Intel Xeon)."]}